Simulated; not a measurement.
{"defect": "a dangling bond on Ga, backed by three N", "passivant": "Zn in place of the Ga", "place": "0.8 Å into the Al₀.₂₅Ga₀.₇₅N from interface 1, the Ga face, (0001), of Al₀.₂₅Ga₀.₇₅N under Al₂O₃", "stack": "Al₂O₃ on Al₀.₂₅Ga₀.₇₅N(0001)", "series": ["one dangling bond's passivants (at H159, a dangling bond on Ga, backed by three N) in a stack of Al₂O₃ on Al₀.₂₅Ga₀.₇₅N(0001), by the passivant", "Zn in place of the X (X is the site's own atom), at the dangling bond that H159 leaves in a stack of Al₂O₃ on Al₀.₂₅Ga₀.₇₅N(0001), and in stacks of the same bonding, by the channel's share of Al"], "model": "The clean cell has 285 atoms and is 11.5 × 11.5 Å in the plane. It repeats 13 Å of Al₀.₂₅Ga₀.₇₅N and 11 Å of amorphous Al₂O₃, with no vacuum. The cell is a periodic stack of 13 Å of Al₀.₂₅Ga₀.₇₅N(0001), at GaN's r²SCAN lattice in the plane, and 11 Å of amorphous Al₂O₃, of about 3.2 g/cm³. The alloy's Al atoms lie at random, while its band edges are those of an ordered crystal. The channel's two faces have 12 N–Al, 10 Ga–O, 4 Al–O, 3 N–H and 1 Ga–H bonds. The film has just enough oxygen to close every shell. The learned potentials NEP89 and PET-MAD melted the film and cooled it over about 110 ps, with restraints that kept the faces' chosen bonds, the layers and a small dipole, and hindered its crystallising. It was chosen from several such quenches for a clean gap and a weak field in the channel, in r²SCAN, as Al₂O₃ on GaN(0001), whose elements were then changed. r²SCAN made and undid 24 defects in it, to let it settle, and relaxed its atoms and its period. A real interface has many local structures, and this is only one model. The disorder of so small a cell leaves a built-in field of about 0.6 V/nm in the film, in HSE06, which shifts its levels with depth. The Al₂O₃ has partly ordered, following the crystal, with its O in five planes, so it is no true glass, though its band edges are taken as the glass's.", "method": "Plane-wave PAW DFT in our DFT code, with waves that fade out about a cutoff of 510 eV and end at 561, the one k-point (¼, ¼, ¼) and 0.01 eV of Gaussian smearing. The meta-GGA r²SCAN and the screened hybrid HSE06 each relaxed all the atoms, at a fixed lattice. The learned potential PET-MAD, which knows no charge, relaxed 12 starts of the bare defect and 17 with the passivant, and proposed their forms. Rough neutral single points, and then the relaxed states' orbitals, suggested which charges could be stable with the Fermi level between about -0.3 and 5.2 eV on HSE06's scale below. No charge past ±4 was tried, nor past ±2 in a cell that differs from the clean one only by an O atom or an added H. r²SCAN relaxed the likeliest forms, and any that were built by rule, with the charge +1, 0 or −1 when bare and +2, +1 or 0 with the passivant. HSE06 relaxed the lowest of them, and further starts. Each charge's lowest state was then solved again with a free spin and a search for lower electronic states. A charge counts only if it stays at the defect, and its periodic images are removed by this study's own solution of Komsa and Pasquarello's model for layered dielectrics. The single points are only of the charges that HSE06 holds. So small a cell can't show a shallow level. A layer's band edges are calculated apart, in the same functional on a k-mesh, and lined up by the potential at its inner atoms. They are the bulk material's, and lack a thin layer's confinement, though a monolayer's are those of the lone sheet. A crystal's have r²SCAN's shift from spin–orbit coupling, which nothing else has, and a glass's lie in the tails of its bands. No energy has vibrations or temperature.", "known_errors": "Against 10 measured activation energies of H₂'s reaction with dangling bonds and of the H's loss, with zero-point terms, HSE06 was 0.35 eV off on average (16% of their size). That missed our marks, but beat predicting no change between like cases. The others' mean misses were: HISS 0.36 eV (17%), r²SCAN 0.39 eV (18%). At the Si and Ge of a channel, its barriers counted from H₂ in the gas were on average 0.33 eV too low (21%), and its energies to free an H atom 0.48 eV too high (18%). Some of the measured barriers count from H₂ dissolved in the oxide, which could move that first error by 0.1 eV (6%) either way. Those are all in Si, SiGe, SiC or SiO₂, and no other material's, passivant's or step's energy was checked. r²SCAN's anharmonic X–H stretches were on average 2.6% from 12 measured ones, some of them on free surfaces. That failed our check, as it did no better between like cases than predicting no change. Against 10 measured levels of dangling bonds at Si and SiC under SiO₂, HSE06 was 0.58 eV off on average (28% of the gap). That failed our check, as it did no better between like cases than predicting no change. On Si its +1/0 levels were on average 0.31 eV too low (28%), and its 0/−1 levels 0.13 eV too high (12%). On SiC those of a C adatom over a second-layer C, which may not be the measured centre, were 2.01 eV too high (62%). On the hollow site, which was tried afterwards, its +1/0 level was 0.43 eV too low (13%), and its 0/−1 level 0.92 eV too high (28%). Against 46 measured levels of main-group defects in bulk crystals, placed in the middle of such stacks' channels, HSE06 gave a value for 43, and was 0.13 eV off on average (7% of the gap). That missed our marks, but beat predicting no change between like cases. Against 24 measured levels of transition metals placed likewise, HSE06 was 0.18 eV off on average (13% of the gap). That passed our check. Against 9 measured levels in insulators, which are less surely assigned, HSE06 gave a value for 7, and was 0.54 eV off on average (8% of the insulator's calculated gap), mostly too low. That missed our marks, but beat predicting no change between like cases. Against 36 measured valence offsets at insulators, HSE06 was 0.73 eV off on average (36% of their size), mostly too low. That missed our marks, but beat predicting no change between like cases. HSE06's isotropic hyperfine couplings were a median of 22% from 9 measured ones. That missed our marks, but beat predicting no change between like cases. This stack's HSE06 barrier for holes from Al₀.₂₅Ga₀.₇₅N into amorphous Al₂O₃, at its (0001) face, is 0.77 eV (77%) under the median of 2 laboratories' measurements. This stack's HSE06 barrier for electrons from Al₀.₂₅Ga₀.₇₅N into amorphous Al₂O₃, at its (0001) face, is 0.64 eV (30%) under one laboratory's measurement. A 4×4 k-mesh moved r²SCAN's formation energies of seven defects by up to 0.03 eV (about 1%) in a stack on Si that is 12 Å wide, and a Si vacancy's by 0.18 eV (about 5%) in one of 11 Å. The search for forms had one round unless the method says two, and it can miss a lower one, above all in a glass. After one round, a harder search put some charge over 0.1 eV lower in r²SCAN in 18 of 70 random defects, by 0.55 eV on average (19% of those formation energies) and up to 1.3. After two, a third round did so in 8 of 50 others, by 0.47 eV on average (23% of those formation energies) and up to 1.0. A state with fewer than two unpaired electrons had our DFT code's light search for lower electronic states, and its standard one lowered none of 180 such states. In 139 defects, VASP's r²SCAN levels on the same structures differed by 0.02 eV on average (0.8% of the first layer's HSE06 gap). In 73 cases drawn at random, a wider search from another seed found a passivated form over 0.1 eV lower in r²SCAN for 21, by up to 3.44 eV (74% of its binding energy). In 69 cases, VASP's r²SCAN binding energy on the same structures differed by 0.03 eV on average (0.5%).", "notes": ["With the passivant: Other charges were tried only in r²SCAN, which gave none that HSE06 took up. This cell can't show a shallow level."], "conventions": "Edges, levels and orbitals count from each functional's own valence edge of Al₀.₂₅Ga₀.₇₅N, where that layer comes nearest to the bare defect. A built-in field makes that edge vary with depth, which moves any energy that changes the charge. A binding energy is what it takes to remove the passivant, and a reaction energy is negative where passivation gives energy off. A solid element has its r²SCAN structure, a dense k-mesh, and no spin unless it's Cr, Mn, Fe, Co or Ni. A hybrid's energy for a metal is a doubtful zero, as the program often warned there of an unstable state, and its search lowered Co and Ni by 0.1 to 0.3 eV an atom. An energy at an edge or at mid-gap has the Fermi level there in Al₀.₂₅Ga₀.₇₅N, and each defect in its lowest held charge. Atoms keep their numbers in the clean stack, added ones follow those, and z runs across the layers. Each near atom is at its periodic image nearest the defect, so a bond may cross the cell's edge. An IAO charge is an atom's charge in our DFT code's intrinsic atomic orbitals.", "band_edges_eV": {"HSE06": {"Al₀.₂₅Ga₀.₇₅N": {"valence": 0.0, "conduction": 3.71}, "amorphous Al₂O₃": {"valence": -0.22, "conduction": 5.21}}, "HISS": {"Al₀.₂₅Ga₀.₇₅N": {"valence": 0.0, "conduction": 4.6}, "amorphous Al₂O₃": {"valence": -0.44, "conduction": 6.06}}, "TASK": {"Al₀.₂₅Ga₀.₇₅N": {"valence": 0.0, "conduction": 3.67}, "amorphous Al₂O₃": {"valence": -0.07, "conduction": 6.04}}, "r²SCAN": {"Al₀.₂₅Ga₀.₇₅N": {"valence": 0.0, "conduction": 2.89}, "amorphous Al₂O₃": {"valence": 0.03, "conduction": 4.41}}, "G₀W₀ from HSE06, in the bulk crystal, on HSE06's scale, with no like correction to the defect's levels": {"known_error": "G₀W₀'s edges aren't shown to be better than the hybrids'. It has no vertex terms or vibrations, its gap of Si is 1.41 eV, or 26% over the 1.12 measured at room temperature, and a start from r²SCAN made seven crystals' gaps 6 to 15% narrower.", "Al₀.₂₅Ga₀.₇₅N": {"valence": -0.83, "conduction": 3.65}}}, "reaction_energy_at_mid-gap_eV": {"exchanging atoms with hcp Zn and α-Ga": {"HSE06": 0.43, "HISS": 0.41, "r²SCAN": 0.27}}, "effect on the gap of Al₀.₂₅Ga₀.₇₅N": {"bare, it has a deep level in the gap; with the passivant, it is neutral across the gap": ["HSE06", "HISS", "r²SCAN"]}, "lowest_held_charges_as_the_Fermi_level_rises_through_that_gap": {"bare": {"HSE06": ["+1", "0", "−1"], "HISS": ["+1", "0", "−1"], "TASK": ["+1", "0", "−1"], "r²SCAN": ["+1", "0", "−1"]}, "passivated": {"HSE06": ["0"], "HISS": ["0"], "r²SCAN": ["0"]}}, "charge_transition_levels_eV": {"bare": {"+1/0": {"HSE06": 3.0, "HISS": 3.48, "TASK": 2.52, "r²SCAN": 2.31}, "0/−1": {"HSE06": 3.42, "HISS": 3.99, "TASK": 3.13, "r²SCAN": 2.82}}, "passivated": "No deep level was found."}, "agreement_of_the_functionals": {"all_give_the_reaction_with_the_elements_one_sign": true, "all_give_one_effect_on_the_gap": true}, "bare_at_mid-gap_in_HSE06": [{"charge": "+1", "net_spin_moment_mu_B": 0, "atoms": [{"atom": "Ga144", "bonds_angstrom": {"N135": 1.883, "N126": 1.886, "N130": 1.888}, "bond_angles_degrees": [115.4, 118.8, 121.8], "iao_charge": 0.94, "iao_charge_in_the_clean_stack": 0.66}], "largest_move_of_a_host_atom_angstrom": {"within 5 Å": 0.38, "beyond": 0.18}, "included_correction_for_periodic_images_eV": 0.11}], "passivated_in_HSE06": [{"charge": "0", "net_spin_moment_mu_B": 0, "atoms": [{"atom": "Zn286", "bonds_angstrom": {"N135": 1.96, "N126": 1.962, "N130": 1.975}, "bond_angles_degrees": [113.4, 116.7, 120.6], "iao_charge": 1.45}], "new_bonds_angstrom": {"N126–Zn286": 1.96, "N130–Zn286": 1.97, "N135–Zn286": 1.96}, "largest_move_of_a_host_atom_angstrom": {"within 5 Å": 0.26, "beyond": 0.17}, "included_correction_for_periodic_images_eV": 0.0, "near_atoms_angstrom": {"Zn286": [0.0, 0.0, 0.0], "N135": [1.43, -1.3, -0.31], "N126": [-1.88, -0.48, -0.3], "N130": [0.52, 1.85, -0.44], "N99": [0.01, 0.03, -2.87], "Ga111": [-1.79, -0.49, -2.27], "Ga120": [1.38, -1.27, -2.27], "Al115": [0.48, 1.79, -2.32], "Al148": [2.19, 2.26, 0.25], "Ga145": [-0.87, 3.05, 0.12], "Al147": [-2.24, -2.25, 0.2], "Ga150": [0.92, -3.05, 0.21], "Ga140": [-3.17, 0.84, 0.24], "Ga136": [3.16, -0.87, 0.39], "O160": [-0.95, 2.67, 1.95], "N132": [-0.89, -3.45, -0.42], "O272": [0.38, 0.52, 3.59]}}], "charges_tried_and_not_held_with_the_passivant": {"r²SCAN": {"+2": "a hole lay in the stack's own filled states, wholly or in part", "+1": "a hole lay in the stack's own filled states, wholly or in part"}}, "run_times": ["r²SCAN relaxation in our DFT code, 5 runs (284 to 285 atoms): 55 to 374 s each on 16 vCPUs (AMD EPYC, Intel Xeon).", "search of the defect's forms with the learned potential PET-MAD, 2 runs (284 atoms): 172 to 177 s each on 16 vCPUs (AMD EPYC, Intel Xeon).", "r²SCAN single point with a search for lower states in our DFT code, 4 runs (284 to 285 atoms): 111 to 289 s each on 16 vCPUs (AMD EPYC, Intel Xeon).", "r²SCAN rough single points on the proposed forms in our DFT code, 3 runs (284 atoms): 74 to 105 s each on 16 vCPUs (AMD EPYC).", "HSE06 relaxation in our DFT code (285 atoms): 322 s on 16 vCPUs (AMD EPYC).", "HSE06 single point with a search for lower states in our DFT code, 4 runs (284 to 285 atoms): 36 to 44 s each on one H200.", "HSE06 relaxation in our DFT code, 3 runs (284 atoms): 21 to 24 s each on one H200.", "HISS single point with a search for lower states in our DFT code, 4 runs (284 to 285 atoms): 59 to 118 s each on one H200.", "TASK single point with a search for lower states in our DFT code, 4 runs (284 to 285 atoms): 131 to 244 s each on 16 vCPUs (AMD EPYC, Intel Xeon).", "r²SCAN relaxation in our DFT code, 8 runs (284 atoms): 12 to 21 s each on one H100.", "r²SCAN single point with a search for lower states in our DFT code (284 atoms): 13 s on one H100.", "HSE06 relaxation in our DFT code (284 atoms): 15 s on one H100.", "HSE06 single point with a search for lower states in our DFT code (284 atoms): 36 s on one H100.", "HISS single point with a search for lower states in our DFT code (284 atoms): 55 s on one H100."]}